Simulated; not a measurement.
{"material": "Sc₅Si₃ on GaN(0001)", "family": "contacts to nitride semiconductors", "design": {"semiconductor": "GaN", "face": "(0001)", "contact": "Sc5Si3"}, "name": "Sc₅Si₃ on GaN(0001)", "semiconductor": "GaN", "semiconductor_face": "(0001)", "contact": "Sc5Si3", "contact_structure": "Mn₅Si₃ type", "contact_space_group": "P6_3/mcm", "spin": "none, so any magnetic order is left out", "terminating_element": null, "segregated_element": null, "method": "Periodic cells of alternating semiconductor and contact, each with two interfaces and its own orientation of the contact, which takes the strain. The learned potential PET-MAD chose each cell's endings and arrangement. Our DFT code then relaxed all but the semiconductor's middle in r²SCAN (PAW, 480 eV). A barrier joins r²SCAN's Fermi level to the bulk's HSE06 band edges through the electrostatic potential in that middle, with spin–orbit coupling in the valence edge. It is the named face's, and the interface energy is the mean of that face's and the opposite one's. The interface energy is against the bulk semiconductor and the strained contact, whose strain energy is the learned potential's, at the chemical potentials given, which are in the middle of any range that is left free, and against the pure element for any added atoms. That with no reservoir has each cell at the potentials that favour it least, of those that the two crystals allow. A relaxation has settled once its forces are under 0.12 eV/Å and the next step promises under 0.03 eV, or once they are under 0.35 eV/Å and two steps have gained under 0.03 eV.", "check_against_measurements": {"summary": "This method failed its comparison with measurements on such contacts. Against published electron barriers of 13 contacts on GaN and AlN, it was 1.16 eV off (root mean square), though studies of n-type and p-type layers differ by more than that among themselves. Within one study, the difference between two contacts was 1.00 eV off, which is worse than the 0.42 eV of predicting none. AlGaN₂, BN, most compounds and interface energies are unchecked. That comparison came before the search was made to favour stoichiometric faces, and a rerun of most of its cases was still worse than predicting none. The calculated gaps of GaN and AlN are 3.15 and 5.61 eV, against a measured 3.43 (Liu et al., MRS Proceedings) and 6.02 (Physical Review B 82, 075208, 2010). So these values are this method's, and aren't known to be a real contact's.", "properties": {}}, "notes": ["on this polar face the barrier is rough, as the potential's slope in the semiconductor's middle is followed in a straight line to the face", "every interface is clean and at 0 K; the search lets the outer 3 to 4 Å of each crystal mix, which for a reactive metal can take up most or all of the contact, as that may be only 11 Å thick", "the search is short and can miss the lowest arrangement, and the barriers have no image lowering or band bending", "the k-mesh is shifted to leave out the zone's centre, so states at a band's very edge aren't sampled; a negative barrier means that the Fermi level lies in the band, and its size is rough", "VASP supplied the band edges' small steps from the k-mesh to the true extrema, and the spin–orbit shift", "in choosing the cells, any more or less N than a stoichiometric face has was priced at whichever end of the semiconductor's range of chemical potentials favours it least", "the search could add or remove outer atoms, so the element that meets the contact needn't be the one that usually ends this face"], "caution": "Some of these results are doubtful; see the notes after them.", "electron_barrier_eV": 0.35, "hole_barrier_eV": 2.8, "hse06_band_gap_eV": 3.15, "interface_energy_J_per_m2": -0.49, "interface_energy_with_no_reservoir_J_per_m2": 0.57, "values_are": "means over the cells", "cells_without_a_result": 0, "barrier_standard_error_eV": 0.21, "barrier_standard_error_is": "from these cells' scatter", "chemical_potentials_against_the_elements_eV": {"Ga": -0.65, "N": -0.65, "Sc": -0.67, "Si": -1.11}, "cells": [{"contact_face": "(0001)", "contact_strains_percent": [6.9, 6.9], "area_angstrom2": 61.6, "formula": "Ga55N63Sc25Si14", "electron_barrier_eV": 0.56, "hole_barrier_eV": 2.59, "interface_energy_J_per_m2": -0.5, "rough_electron_barrier_at_the_opposite_face_eV": 0.85, "depth_of_the_deepest_atom_whose_bonding_differs_from_the_bulks_angstrom": 5.2, "k_mesh": [4, 4, 1], "largest_force_eV_per_angstrom": 0.129, "relaxation_settled": true, "thickest_mixed_layer_angstrom": 1.2, "contact_atoms": 39, "contact_atoms_over_3.6_angstrom_from_the_semiconductors": 18, "structure_from_the_learned_potential": {"lattice_angstrom": [[-1.594, 8.284, 0.0], [-6.377, -5.523, 0.0], [-1.954, 0.636, 34.845]], "species": ["Sc", "Sc", "Si", "Si", "Si", "Sc", "Sc", "Sc", "Sc", "N", "N", "N", "N", "N", "N", "N", "Sc", "Ga", "Ga", "Ga", "Ga", "Ga", "Ga", "N", "N", "N", "N", "N", "N", "N", "Ga", "Ga", "Ga", "Ga", "Ga", "Ga", "Ga", "N", "N", "N", "N", "N", "N", "N", "Ga", "Ga", "Ga", "Ga", "Ga", "Ga", "Ga", "N", "N", "N", "N", "N", "N", "N", "Ga", "Ga", "Ga", "Ga", "Ga", "Ga", "Ga", "N", "N", "N", "N", "N", "N", "N", "Ga", "Ga", "Ga", "Ga", "Ga", "Ga", "Ga", "N", "N", "N", "N", "N", "N", "N", "Ga", "Ga", "Ga", "Ga", "Ga", "Ga", "Ga", "N", "N", "N", "N", "N", "N", "N", "Ga", "Ga", "Ga", "Ga", "Ga", "Ga", "Ga", "Ga", "N", "N", "Ga", "N", "Ga", "N", "Ga", "Ga", "Ga", "N", "Ga", "N", "N", "N", "N", "N", "N", "Sc", "Sc", "Sc", "Si", "Si", "N", "Sc", "N", "N", "Sc", "Si", "Si", "Sc", "Sc", "Sc", "Si", "Sc", "Sc", "Si", "Si", "Sc", "Si", "Sc", "Sc", "Sc", "Sc", "Sc", "Si", "Sc", "Si", "Si", "Sc"], "cartesian_positions_angstrom": [[-6.051, -1.818, -14.612], [-1.535, -0.939, -14.292], [-1.143, 1.662, -13.6], [-7.325, 0.311, -13.55], [-3.753, -2.291, -13.332], [-4.173, 0.557, -12.734], [-3.156, 4.275, -12.581], [-6.674, 3.404, -12.538], [-6.355, -1.851, -11.813], [-4.804, 2.783, -11.03], [-3.329, 0.135, -10.853], [-7.77, 2.82, -10.82], [-3.206, 5.327, -10.78], [-1.558, 2.839, -10.697], [-6.328, -0.085, -10.656], [-4.876, -2.762, -10.633], [-1.582, -0.92, -10.389], [-3.195, 1.935, -10.138], [-4.857, 4.578, -10.101], [-6.3, 1.775, -10.103], [-4.693, -0.887, -9.924], [-6.408, -3.769, -9.918], [-1.631, 4.649, -9.904], [-1.591, -0.918, -8.201], [-3.195, 1.866, -8.173], [-6.35, 1.833, -8.149], [-4.797, 4.586, -8.147], [-4.75, -0.923, -8.032], [-6.399, -3.7, -8.027], [-1.594, 4.623, -8.016], [-3.223, 5.557, -7.468], [-3.137, 0.021, -7.471], [-1.6, 8.235, -7.467], [-4.778, 2.762, -7.465], [-4.777, -2.78, -7.434], [-6.354, 0.015, -7.426], [-1.619, 2.764, -7.429], [-4.78, -2.766, -5.501], [-6.371, 0.004, -5.496], [-3.176, 0.011, -5.525], [-4.78, 2.761, -5.524], [0.005, -0.014, -5.522], [-1.601, 2.76, -5.498], [-3.2, 5.528, -5.522], [-6.378, -3.69, -4.867], [-1.599, 4.609, -4.867], [-4.771, -0.918, -4.866], [-6.372, 1.844, -4.859], [-1.592, -0.919, -4.863], [-3.191, 1.842, -4.858], [-4.78, 4.6, -4.86], [-6.377, -3.682, -2.917], [-1.594, 4.602, -2.917], [-4.783, -0.92, -2.917], [-6.377, 1.841, -2.917], [-1.594, -0.92, -2.917], [-3.188, 1.841, -2.917], [-4.783, 4.602, -2.917], [-4.783, -2.761, -2.277], [-6.377, 0.0, -2.277], [-3.188, 0.0, -2.277], [-4.783, 2.761, -2.277], [0.0, 0.0, -2.277], [-1.594, 2.761, -2.277], [-3.188, 5.522, -2.277], [-4.783, -2.761, -0.32], [-6.377, 0.0, -0.32], [-3.188, 0.0, -0.32], [-4.783, 2.761, -0.32], [0.0, 0.0, -0.32], [-1.594, 2.761, -0.32], [-3.188, 5.522, -0.32], [-6.377, -3.682, 0.32], [-1.594, 4.602, 0.32], [-4.783, -0.92, 0.32], [-6.377, 1.841, 0.32], [-1.594, -0.92, 0.32], [-3.188, 1.841, 0.32], [-4.783, 4.602, 0.32], [-6.377, -3.682, 2.277], [-1.594, 4.602, 2.277], [-4.783, -0.92, 2.277], [-6.377, 1.841, 2.277], [-1.594, -0.92, 2.277], [-3.188, 1.841, 2.277], [-4.783, 4.602, 2.277], [-4.783, -2.761, 2.917], [-6.377, 0.0, 2.917], [-3.188, 0.0, 2.917], [-4.783, 2.761, 2.917], [0.0, 0.0, 2.917], [-1.594, 2.761, 2.917], [-3.188, 5.522, 2.917], [-4.732, -2.724, 4.84], [-6.424, 0.005, 4.916], [-3.216, -0.014, 4.918], [-4.735, 2.784, 4.844], [-0.046, -0.018, 4.848], [-1.585, 2.744, 4.908], [-3.179, 5.511, 4.96], [-6.337, -3.704, 5.513], [-1.599, 4.558, 5.598], [-4.839, -0.896, 5.527], [-6.395, 1.887, 5.519], [-1.62, -0.924, 5.531], [-3.17, 1.82, 5.519], [-4.786, 4.601, 5.476], [-5.242, 2.468, 7.587], [-3.372, 1.72, 7.534], [-1.735, 4.452, 7.62], [-5.268, -3.039, 7.581], [-4.984, -1.039, 7.572], [-6.439, -5.607, 8.102], [-1.71, -0.966, 7.6], [-3.409, -0.109, 8.163], [-6.554, -0.254, 8.456], [-1.9, 2.636, 8.423], [-5.002, 4.473, 7.725], [-3.32, 5.44, 8.191], [-6.539, 1.707, 8.847], [-6.528, -3.833, 8.85], [-2.284, 2.526, 10.342], [-6.683, -0.649, 10.389], [-3.471, 5.429, 10.156], [-3.838, 0.042, 10.501], [-5.198, 4.415, 10.16], [-6.57, 1.514, 10.902], [-6.754, -3.807, 10.906], [-3.481, 1.657, 11.171], [-5.204, -0.94, 11.187], [-4.895, -2.632, 11.32], [-2.211, -1.196, 11.313], [-8.32, 2.442, 11.445], [-4.836, 2.705, 11.373], [-2.126, 4.366, 11.358], [-1.828, 1.918, 13.352], [-5.977, 0.182, 13.383], [-5.179, -2.624, 13.494], [-8.165, 2.185, 13.554], [-4.623, 2.876, 13.508], [-3.934, 5.67, 13.681], [-3.374, -0.109, 14.609], [-1.732, 4.365, 14.703], [-3.513, 2.408, 16.237], [-2.673, 6.872, 16.169], [-6.157, 1.405, 16.195], [-5.58, -1.629, 16.228], [-4.956, 4.876, 16.243], [-7.004, -4.113, 16.185], [-3.382, -0.211, 17.576], [-1.79, 4.421, 17.526], [-4.629, 2.754, 19.006], [-5.91, 0.236, 18.973], [-8.12, 2.08, 19.024], [-1.802, 1.718, 19.131], [-4.031, 5.678, 19.146], [-5.364, -2.777, 18.997]]}, "structure_relaxed_in_r2scan": {"lattice_angstrom": [[-1.594, 8.284, 0.0], [-6.377, -5.523, 0.0], [-1.864, 0.632, 34.768]], "species": ["Sc", "Sc", "Si", "Si", "Si", "Sc", "Sc", "Sc", "Sc", "N", "N", "N", "N", "N", "N", "N", "Sc", "Ga", "Ga", "Ga", "Ga", "Ga", "Ga", "N", "N", "N", "N", "N", "N", "N", "Ga", "Ga", "Ga", "Ga", "Ga", "Ga", "Ga", "N", "N", "N", "N", "N", "N", "N", "Ga", "Ga", "Ga", "Ga", "Ga", "Ga", "Ga", "N", "N", "N", "N", "N", "N", "N", "Ga", "Ga", "Ga", "Ga", "Ga", "Ga", "Ga", "N", "N", "N", "N", "N", "N", "N", "Ga", "Ga", "Ga", "Ga", "Ga", "Ga", "Ga", "N", "N", "N", "N", "N", "N", "N", "Ga", "Ga", "Ga", "Ga", "Ga", "Ga", "Ga", "N", "N", "N", "N", "N", "N", "N", "Ga", "Ga", "Ga", "Ga", "Ga", "Ga", "Ga", "Ga", "N", "N", "Ga", "N", "Ga", "N", "Ga", "Ga", "Ga", "N", "Ga", "N", "N", "N", "N", "N", "N", "Sc", "Sc", "Sc", "Si", "Si", "N", "Sc", "N", "N", "Sc", "Si", "Si", "Sc", "Sc", "Sc", "Si", "Sc", "Sc", "Si", "Si", "Sc", "Si", "Sc", "Sc", "Sc", "Sc", "Sc", "Si", "Sc", "Si", "Si", "Sc"], "cartesian_positions_angstrom": [[-6.066, -1.812, -14.576], [-1.562, -0.953, -14.282], [-1.172, 1.662, -13.556], [-7.372, 0.314, -13.5], [-3.775, -2.256, -13.329], [-4.158, 0.59, -12.76], [-3.208, 4.3, -12.645], [-6.666, 3.405, -12.615], [-6.366, -1.853, -11.8], [-4.804, 2.78, -10.976], [-3.344, 0.148, -10.845], [-7.757, 2.826, -10.816], [-3.213, 5.314, -10.769], [-1.547, 2.818, -10.652], [-6.351, -0.084, -10.621], [-4.875, -2.74, -10.593], [-1.581, -0.921, -10.489], [-3.2, 1.937, -10.136], [-4.86, 4.576, -10.104], [-6.307, 1.785, -10.107], [-4.7, -0.873, -9.926], [-6.398, -3.778, -9.92], [-1.648, 4.642, -9.908], [-1.593, -0.919, -8.219], [-3.198, 1.864, -8.149], [-6.354, 1.833, -8.128], [-4.799, 4.586, -8.126], [-4.753, -0.919, -8.019], [-6.398, -3.703, -8.013], [-1.599, 4.62, -8.005], [-3.225, 5.56, -7.484], [-3.134, 0.018, -7.485], [-1.607, 8.231, -7.481], [-4.782, 2.761, -7.466], [-4.779, -2.78, -7.444], [-6.358, 0.015, -7.436], [-1.62, 2.761, -7.437], [-4.782, -2.766, -5.496], [-6.372, 0.003, -5.491], [-3.175, 0.009, -5.519], [-4.782, 2.761, -5.511], [0.001, -0.015, -5.516], [-1.601, 2.761, -5.492], [-3.201, 5.53, -5.518], [-6.38, -3.691, -4.876], [-1.601, 4.609, -4.876], [-4.772, -0.918, -4.876], [-6.375, 1.843, -4.867], [-1.594, -0.92, -4.869], [-3.192, 1.84, -4.866], [-4.782, 4.601, -4.869], [-6.377, -3.682, -2.917], [-1.594, 4.602, -2.917], [-4.783, -0.92, -2.917], [-6.377, 1.841, -2.917], [-1.594, -0.92, -2.917], [-3.188, 1.841, -2.917], [-4.783, 4.602, -2.917], [-4.783, -2.761, -2.277], [-6.377, 0.0, -2.277], [-3.188, 0.0, -2.277], [-4.783, 2.761, -2.277], [0.0, 0.0, -2.277], [-1.594, 2.761, -2.277], [-3.188, 5.522, -2.277], [-4.783, -2.761, -0.32], [-6.377, 0.0, -0.32], [-3.188, 0.0, -0.32], [-4.783, 2.761, -0.32], [0.0, 0.0, -0.32], [-1.594, 2.761, -0.32], [-3.188, 5.522, -0.32], [-6.377, -3.682, 0.32], [-1.594, 4.602, 0.32], [-4.783, -0.92, 0.32], [-6.377, 1.841, 0.32], [-1.594, -0.92, 0.32], [-3.188, 1.841, 0.32], [-4.783, 4.602, 0.32], [-6.377, -3.682, 2.277], [-1.594, 4.602, 2.277], [-4.783, -0.92, 2.277], [-6.377, 1.841, 2.277], [-1.594, -0.92, 2.277], [-3.188, 1.841, 2.277], [-4.783, 4.602, 2.277], [-4.783, -2.761, 2.917], [-6.377, 0.0, 2.917], [-3.188, 0.0, 2.917], [-4.783, 2.761, 2.917], [0.0, 0.0, 2.917], [-1.594, 2.761, 2.917], [-3.188, 5.522, 2.917], [-4.732, -2.722, 4.812], [-6.426, -0.015, 4.891], [-3.217, -0.022, 4.914], [-4.724, 2.789, 4.812], [-0.032, -0.013, 4.873], [-1.606, 2.738, 4.885], [-3.191, 5.521, 4.953], [-6.348, -3.675, 5.518], [-1.616, 4.551, 5.583], [-4.842, -0.913, 5.537], [-6.366, 1.86, 5.518], [-1.618, -0.914, 5.563], [-3.191, 1.812, 5.525], [-4.805, 4.593, 5.488], [-5.276, 2.438, 7.568], [-3.402, 1.702, 7.526], [-1.776, 4.436, 7.584], [-5.311, -3.047, 7.574], [-5.013, -1.053, 7.566], [-6.599, -5.693, 8.419], [-1.771, -0.984, 7.629], [-3.476, -0.107, 8.247], [-6.601, -0.277, 8.439], [-1.932, 2.621, 8.418], [-5.044, 4.45, 7.666], [-3.372, 5.404, 8.175], [-6.582, 1.688, 8.825], [-6.55, -3.856, 8.851], [-2.31, 2.516, 10.311], [-6.739, -0.665, 10.338], [-3.528, 5.441, 10.105], [-3.881, 0.04, 10.401], [-5.249, 4.417, 10.191], [-6.566, 1.484, 10.893], [-6.794, -3.786, 10.934], [-3.501, 1.637, 11.155], [-5.265, -0.916, 11.179], [-4.932, -2.607, 11.299], [-2.26, -1.207, 11.305], [-8.324, 2.42, 11.354], [-4.846, 2.72, 11.348], [-2.187, 4.373, 11.316], [-1.715, 1.899, 13.403], [-5.86, 0.178, 13.315], [-5.141, -2.648, 13.459], [-8.168, 2.196, 13.49], [-4.563, 2.872, 13.461], [-3.894, 5.628, 13.593], [-3.314, -0.135, 14.603], [-1.673, 4.38, 14.634], [-3.436, 2.401, 16.194], [-2.596, 6.869, 16.13], [-6.074, 1.416, 16.171], [-5.49, -1.593, 16.179], [-4.868, 4.896, 16.19], [-6.955, -4.081, 16.131], [-3.286, -0.184, 17.534], [-1.728, 4.446, 17.468], [-4.575, 2.727, 18.962], [-5.836, 0.199, 18.911], [-8.019, 2.072, 19.005], [-1.718, 1.712, 19.123], [-3.96, 5.683, 19.121], [-5.301, -2.787, 18.953]]}}, {"contact_face": "(11-20)", "contact_strains_percent": [-5.3, -6.7], "area_angstrom2": 70.4, "formula": "Ga64N74Sc39Si19", "electron_barrier_eV": 0.14, "hole_barrier_eV": 3.01, "interface_energy_J_per_m2": -0.49, "rough_electron_barrier_at_the_opposite_face_eV": 0.36, "depth_of_the_deepest_atom_whose_bonding_differs_from_the_bulks_angstrom": 5.4, "k_mesh": [6, 2, 1], "largest_force_eV_per_angstrom": 0.12, "relaxation_settled": true, "thickest_mixed_layer_angstrom": 3.3, "contact_atoms": 58, "contact_atoms_over_3.6_angstrom_from_the_semiconductors": 26, "structure_from_the_learned_potential": {"lattice_angstrom": [[0.0, 5.523, 0.0], [-12.754, 0.0, 0.0], [-0.1, 2.09, 37.093]], "species": ["Sc", "Sc", "Si", "Si", "Si", "Sc", "Sc", "N", "Sc", "Sc", "Sc", "Sc", "Sc", "Sc", "N", "N", "N", "N", "N", "N", "N", "N", "Ga", "Ga", "Ga", "Ga", "Ga", "Ga", "Ga", "Ga", "N", "N", "N", "N", "N", "N", "N", "N", "Ga", "Ga", "Ga", "Ga", "Ga", "Ga", "Ga", "Ga", "N", "N", "N", "N", "N", "N", "N", "N", "Ga", "Ga", "Ga", "Ga", "Ga", "Ga", "Ga", "Ga", "N", "N", "N", "N", "N", "N", "N", "N", "Ga", "Ga", "Ga", "Ga", "Ga", "Ga", "Ga", "Ga", "N", "N", "N", "N", "N", "N", "N", "N", "Ga", "Ga", "Ga", "Ga", "Ga", "Ga", "Ga", "Ga", "N", "N", "N", "N", "N", "N", "N", "N", "Ga", "Ga", "Ga", "Ga", "Ga", "Ga", "Ga", "Ga", "N", "N", "N", "N", "N", "N", "N", "N", "Ga", "Ga", "Ga", "Ga", "Ga", "Ga", "Ga", "Ga", "Ga", "N", "N", "Ga", "N", "N", "Ga", "Ga", "N", "Ga", "Ga", "N", "N", "Ga", "Ga", "N", "Si", "Sc", "N", "N", "N", "N", "Sc", "Sc", "N", "N", "N", "Sc", "Sc", "Sc", "Sc", "N", "Si", "Sc", "Sc", "N", "Si", "Sc", "Si", "Sc", "Si", "Si", "Sc", "Sc", "Si", "Sc", "Sc", "Sc", "Sc", "Si", "Sc", "Sc", "Si", "Si", "Sc", "Sc", "Si", "Si", "Sc", "Sc", "Si", "Sc", "Sc", "Sc", "Sc", "Si", "Sc", "Sc", "Si", "Si"], "cartesian_positions_angstrom": [[-1.558, 1.138, -15.105], [-7.93, 3.822, -14.952], [-10.607, 3.69, -14.518], [-5.249, 3.656, -14.494], [-1.555, 3.939, -14.045], [-6.455, 0.872, -13.855], [-9.423, 0.885, -13.863], [-7.94, 4.971, -13.173], [-3.524, 5.32, -12.924], [-12.363, 5.324, -12.921], [-12.44, 2.562, -12.691], [-3.323, 2.563, -12.615], [-9.42, 3.874, -12.096], [-6.462, 3.854, -12.088], [-11.164, 2.794, -10.831], [-4.763, 2.789, -10.816], [-7.96, 2.821, -10.798], [-3.197, 0.03, -10.797], [-12.736, 0.026, -10.802], [-1.615, 2.724, -10.836], [-6.321, 5.463, -10.677], [-9.597, 5.466, -10.682], [-1.589, 4.588, -10.2], [-9.597, 1.786, -10.095], [-6.333, 1.782, -10.086], [-0.05, 1.819, -10.026], [-3.155, 1.809, -9.987], [-11.229, 4.616, -9.996], [-4.695, 4.613, -9.985], [-7.959, 4.69, -9.903], [-1.591, 4.605, -8.196], [-6.371, 1.841, -8.144], [-9.565, 1.843, -8.151], [-12.753, 1.844, -8.114], [-3.186, 1.84, -8.086], [-4.758, 4.599, -8.076], [-11.175, 4.602, -8.085], [-7.966, 4.612, -8.03], [-1.588, 2.791, -7.466], [-0.027, 5.518, -7.459], [-7.969, 2.744, -7.457], [-3.152, 5.512, -7.447], [-11.155, 2.757, -7.454], [-4.785, 2.757, -7.442], [-9.586, 0.014, -7.433], [-6.349, 0.013, -7.428], [-9.57, 0.004, -5.507], [-11.157, 2.759, -5.519], [-6.37, 0.003, -5.504], [-7.97, 2.755, -5.521], [-3.178, -0.001, -5.514], [-4.784, 2.759, -5.511], [-0.006, 0.002, -5.523], [-1.592, 2.769, -5.526], [-11.165, 4.602, -4.863], [-0.001, 1.842, -4.865], [-7.97, 4.601, -4.866], [-9.565, 1.844, -4.856], [-4.774, 4.603, -4.86], [-6.376, 1.843, -4.854], [-1.59, 4.602, -4.855], [-3.183, 1.842, -4.864], [-11.16, 4.602, -2.917], [0.0, 1.841, -2.917], [-7.971, 4.602, -2.917], [-9.565, 1.841, -2.917], [-4.783, 4.602, -2.917], [-6.377, 1.841, -2.917], [-1.594, 4.602, -2.917], [-3.188, 1.841, -2.917], [-9.565, 0.0, -2.277], [-11.16, 2.761, -2.277], [-6.377, 0.0, -2.277], [-7.971, 2.761, -2.277], [-3.188, 0.0, -2.277], [-4.783, 2.761, -2.277], [0.0, 0.0, -2.277], [-1.594, 2.761, -2.277], [-9.565, 0.0, -0.32], [-11.16, 2.761, -0.32], [-6.377, 0.0, -0.32], [-7.971, 2.761, -0.32], [-3.188, 0.0, -0.32], [-4.783, 2.761, -0.32], [0.0, 0.0, -0.32], [-1.594, 2.761, -0.32], [-11.16, 4.602, 0.32], [0.0, 1.841, 0.32], [-7.971, 4.602, 0.32], [-9.565, 1.841, 0.32], [-4.783, 4.602, 0.32], [-6.377, 1.841, 0.32], [-1.594, 4.602, 0.32], [-3.188, 1.841, 0.32], [-11.16, 4.602, 2.277], [0.0, 1.841, 2.277], [-7.971, 4.602, 2.277], [-9.565, 1.841, 2.277], [-4.783, 4.602, 2.277], [-6.377, 1.841, 2.277], [-1.594, 4.602, 2.277], [-3.188, 1.841, 2.277], [-9.565, 0.0, 2.917], [-11.16, 2.761, 2.917], [-6.377, 0.0, 2.917], [-7.971, 2.761, 2.917], [-3.188, 0.0, 2.917], [-4.783, 2.761, 2.917], [0.0, 0.0, 2.917], [-1.594, 2.761, 2.917], [-9.584, 0.038, 4.962], [-11.176, 2.774, 4.9], [-6.362, 0.038, 4.966], [-7.974, 2.777, 4.994], [-3.211, -0.058, 4.852], [-4.774, 2.776, 4.902], [0.014, -0.069, 4.837], [-1.598, 2.72, 4.874], [-11.18, 4.585, 5.602], [-0.015, 1.791, 5.578], [-7.974, 4.652, 5.274], [-9.637, 1.89, 5.585], [-4.769, 4.581, 5.611], [-6.312, 1.89, 5.588], [-1.6, 4.566, 5.252], [-3.184, 1.808, 5.592], [-7.982, 2.896, 7.927], [-6.304, 2.053, 7.598], [-9.66, 2.068, 7.59], [-3.206, 0.65, 7.683], [-11.224, 4.82, 7.6], [-4.734, 4.785, 7.618], [-12.78, 0.649, 7.676], [-1.65, 3.195, 8.353], [-1.623, 5.054, 8.082], [-6.207, 0.272, 8.335], [-9.75, 0.291, 8.333], [-7.978, 4.748, 8.299], [-0.148, 2.217, 8.938], [-11.164, 3.118, 8.55], [-4.831, 3.074, 8.599], [-3.084, 2.136, 9.065], [-7.973, 5.024, 10.098], [-1.692, 5.976, 10.213], [-10.749, 3.172, 10.417], [-6.538, 0.436, 10.275], [-5.251, 3.144, 10.459], [-9.394, 0.447, 10.267], [-12.577, 2.443, 11.026], [-3.27, 2.968, 11.072], [-12.501, 5.735, 11.086], [-7.969, 3.58, 11.041], [-3.256, 5.038, 11.187], [-10.696, 4.87, 11.498], [-5.394, 4.814, 11.573], [-9.5, 2.116, 11.602], [-6.417, 2.078, 11.693], [-1.706, 1.88, 12.048], [-8.0, 4.072, 12.768], [-3.101, 0.494, 13.007], [-0.178, 0.439, 13.085], [-8.031, 2.416, 13.347], [-11.797, 3.103, 13.653], [-1.656, 3.078, 13.917], [-4.328, 2.97, 13.7], [-8.026, 0.604, 14.258], [-10.604, 0.503, 14.417], [-5.421, 0.618, 14.341], [-9.514, 3.237, 14.95], [-6.57, 3.255, 14.984], [-1.67, 0.381, 15.244], [-3.762, 1.831, 16.13], [-12.223, 4.572, 16.018], [-12.302, 1.828, 16.092], [-3.861, 4.578, 15.973], [-1.662, 3.256, 16.941], [-6.491, 0.479, 16.976], [-9.559, 0.462, 16.97], [-5.508, 3.226, 17.649], [-10.556, 3.199, 17.644], [-8.032, 3.204, 18.026], [-1.66, 0.435, 18.077], [-4.213, 0.413, 18.463], [-11.857, 0.429, 18.459], [-3.193, 3.222, 19.147], [-0.122, 3.22, 19.143], [-8.028, 0.501, 19.184], [-10.221, 1.816, 20.144], [-5.94, 4.575, 20.064], [-5.838, 1.819, 20.155], [-10.126, 4.573, 20.048], [-8.035, 3.151, 21.003], [-0.127, 0.442, 20.951], [-3.187, 0.439, 20.956], [-11.835, 3.338, 21.811], [-4.235, 3.356, 21.838]]}, "structure_relaxed_in_r2scan": {"lattice_angstrom": [[0.0, 5.523, 0.0], [-12.754, 0.0, 0.0], [-0.081, 2.171, 37.073]], "species": ["Sc", "Sc", "Si", "Si", "Si", "Sc", "Sc", "N", "Sc", "Sc", "Sc", "Sc", "Sc", "Sc", "N", "N", "N", "N", "N", "N", "N", "N", "Ga", "Ga", "Ga", "Ga", "Ga", "Ga", "Ga", "Ga", "N", "N", "N", "N", "N", "N", "N", "N", "Ga", "Ga", "Ga", "Ga", "Ga", "Ga", "Ga", "Ga", "N", "N", "N", "N", "N", "N", "N", "N", "Ga", "Ga", "Ga", "Ga", "Ga", "Ga", "Ga", "Ga", "N", "N", "N", "N", "N", "N", "N", "N", "Ga", "Ga", "Ga", "Ga", "Ga", "Ga", "Ga", "Ga", "N", "N", "N", "N", "N", "N", "N", "N", "Ga", "Ga", "Ga", "Ga", "Ga", "Ga", "Ga", "Ga", "N", "N", "N", "N", "N", "N", "N", "N", "Ga", "Ga", "Ga", "Ga", "Ga", "Ga", "Ga", "Ga", "N", "N", "N", "N", "N", "N", "N", "N", "Ga", "Ga", "Ga", "Ga", "Ga", "Ga", "Ga", "Ga", "Ga", "N", "N", "Ga", "N", "N", "Ga", "Ga", "N", "Ga", "Ga", "N", "N", "Ga", "Ga", "N", "Si", "Sc", "N", "N", "N", "N", "Sc", "Sc", "N", "N", "N", "Sc", "Sc", "Sc", "Sc", "N", "Si", "Sc", "Sc", "N", "Si", "Sc", "Si", "Sc", "Si", "Si", "Sc", "Sc", "Si", "Sc", "Sc", "Sc", "Sc", "Si", "Sc", "Sc", "Si", "Si", "Sc", "Sc", "Si", "Si", "Sc", "Sc", "Si", "Sc", "Sc", "Sc", "Sc", "Si", "Sc", "Sc", "Si", "Si"], "cartesian_positions_angstrom": [[-1.534, 1.144, -15.154], [-7.906, 3.836, -14.95], [-10.608, 3.763, -14.572], [-5.201, 3.641, -14.518], [-1.523, 3.932, -14.088], [-6.436, 0.904, -13.85], [-9.414, 0.908, -13.876], [-7.92, 5.006, -13.141], [-3.53, 5.298, -12.948], [-12.442, 5.378, -12.954], [-12.35, 2.593, -12.76], [-3.169, 2.522, -12.666], [-9.408, 3.898, -12.14], [-6.438, 3.846, -12.122], [-11.158, 2.79, -10.805], [-4.772, 2.793, -10.776], [-7.96, 2.841, -10.748], [-3.21, 0.03, -10.786], [-12.738, 0.015, -10.782], [-1.633, 2.731, -10.789], [-6.331, 5.465, -10.645], [-9.581, 5.466, -10.646], [-1.6, 4.597, -10.215], [-9.587, 1.793, -10.116], [-6.345, 1.787, -10.1], [-0.048, 1.823, -10.066], [-3.186, 1.816, -10.006], [-11.221, 4.619, -10.019], [-4.708, 4.616, -9.993], [-7.956, 4.681, -9.906], [-1.596, 4.605, -8.171], [-6.375, 1.841, -8.123], [-9.567, 1.843, -8.134], [-12.756, 1.842, -8.118], [-3.192, 1.836, -8.078], [-4.761, 4.599, -8.056], [-11.177, 4.599, -8.076], [-7.967, 4.61, -8.006], [-1.591, 2.784, -7.488], [-0.027, 5.519, -7.478], [-7.973, 2.742, -7.466], [-3.157, 5.512, -7.455], [-11.16, 2.754, -7.473], [-4.787, 2.755, -7.452], [-9.588, 0.012, -7.45], [-6.352, 0.012, -7.438], [-9.572, 0.003, -5.5], [-11.16, 2.758, -5.515], [-6.37, 0.003, -5.492], [-7.972, 2.754, -5.508], [-3.18, -0.001, -5.503], [-4.784, 2.758, -5.501], [-0.006, 0.002, -5.517], [-1.592, 2.767, -5.523], [-11.167, 4.602, -4.876], [-0.003, 1.842, -4.876], [-7.972, 4.601, -4.877], [-9.569, 1.843, -4.868], [-4.775, 4.602, -4.869], [-6.377, 1.843, -4.864], [-1.591, 4.601, -4.867], [-3.182, 1.843, -4.874], [-11.16, 4.602, -2.917], [0.0, 1.841, -2.917], [-7.971, 4.602, -2.917], [-9.565, 1.841, -2.917], [-4.783, 4.602, -2.917], [-6.377, 1.841, -2.917], [-1.594, 4.602, -2.917], [-3.188, 1.841, -2.917], [-9.565, 0.0, -2.277], [-11.16, 2.761, -2.277], [-6.377, 0.0, -2.277], [-7.971, 2.761, -2.277], [-3.188, 0.0, -2.277], [-4.783, 2.761, -2.277], [0.0, 0.0, -2.277], [-1.594, 2.761, -2.277], [-9.565, 0.0, -0.32], [-11.16, 2.761, -0.32], [-6.377, 0.0, -0.32], [-7.971, 2.761, -0.32], [-3.188, 0.0, -0.32], [-4.783, 2.761, -0.32], [0.0, 0.0, -0.32], [-1.594, 2.761, -0.32], [-11.16, 4.602, 0.32], [0.0, 1.841, 0.32], [-7.971, 4.602, 0.32], [-9.565, 1.841, 0.32], [-4.783, 4.602, 0.32], [-6.377, 1.841, 0.32], [-1.594, 4.602, 0.32], [-3.188, 1.841, 0.32], [-11.16, 4.602, 2.277], [0.0, 1.841, 2.277], [-7.971, 4.602, 2.277], [-9.565, 1.841, 2.277], [-4.783, 4.602, 2.277], [-6.377, 1.841, 2.277], [-1.594, 4.602, 2.277], [-3.188, 1.841, 2.277], [-9.565, 0.0, 2.917], [-11.16, 2.761, 2.917], [-6.377, 0.0, 2.917], [-7.971, 2.761, 2.917], [-3.188, 0.0, 2.917], [-4.783, 2.761, 2.917], [0.0, 0.0, 2.917], [-1.594, 2.761, 2.917], [-9.577, 0.04, 4.937], [-11.157, 2.783, 4.869], [-6.367, 0.04, 4.937], [-7.971, 2.78, 4.959], [-3.2, -0.071, 4.801], [-4.787, 2.782, 4.868], [0.011, -0.071, 4.8], [-1.595, 2.742, 4.865], [-11.2, 4.594, 5.584], [-0.01, 1.796, 5.55], [-7.972, 4.653, 5.288], [-9.633, 1.894, 5.59], [-4.744, 4.593, 5.582], [-6.31, 1.893, 5.591], [-1.595, 4.583, 5.5], [-3.18, 1.796, 5.55], [-7.974, 2.839, 8.018], [-6.316, 2.016, 7.57], [-9.632, 2.018, 7.568], [-3.18, 0.624, 7.626], [-11.229, 4.75, 7.57], [-4.718, 4.747, 7.568], [-12.769, 0.626, 7.627], [-1.598, 3.36, 8.727], [-1.596, 4.918, 7.494], [-6.168, 0.231, 8.319], [-9.779, 0.234, 8.318], [-7.973, 4.722, 8.252], [-0.111, 2.031, 8.972], [-11.169, 3.009, 8.538], [-4.78, 3.005, 8.536], [-3.085, 2.023, 8.978], [-7.976, 5.026, 10.054], [-1.608, 5.921, 10.255], [-10.74, 3.175, 10.389], [-6.543, 0.433, 10.226], [-5.215, 3.169, 10.385], [-9.409, 0.434, 10.227], [-12.776, 3.045, 10.936], [-3.18, 3.05, 10.933], [-12.649, 5.174, 11.218], [-7.973, 3.567, 10.984], [-3.311, 5.16, 11.224], [-10.633, 4.842, 11.55], [-5.332, 4.834, 11.553], [-9.544, 2.114, 11.567], [-6.411, 2.11, 11.566], [-1.608, 1.905, 11.97], [-7.983, 4.116, 12.718], [-3.069, 0.62, 12.971], [-0.147, 0.615, 12.973], [-7.984, 2.488, 13.354], [-11.669, 3.033, 13.645], [-1.61, 3.17, 13.879], [-4.307, 3.028, 13.648], [-7.986, 0.66, 14.209], [-10.599, 0.735, 14.27], [-5.371, 0.734, 14.267], [-9.429, 3.301, 14.943], [-6.545, 3.296, 14.948], [-1.612, 0.316, 15.205], [-3.624, 1.908, 16.068], [-12.063, 4.665, 15.912], [-12.354, 1.91, 16.062], [-3.912, 4.663, 15.915], [-1.612, 3.482, 16.794], [-6.457, 0.56, 16.943], [-9.515, 0.561, 16.939], [-5.439, 3.236, 17.622], [-10.529, 3.244, 17.608], [-7.983, 3.272, 17.987], [-1.613, 0.506, 18.033], [-4.19, 0.535, 18.395], [-11.786, 0.53, 18.385], [-3.137, 3.321, 19.078], [-0.087, 3.33, 19.071], [-7.979, 0.627, 19.183], [-10.208, 1.915, 20.144], [-5.904, 4.653, 20.004], [-5.75, 1.908, 20.188], [-10.065, 4.661, 19.993], [-7.988, 3.2, 20.954], [-0.097, 0.524, 20.861], [-3.13, 0.502, 20.876], [-11.778, 3.461, 21.777], [-4.204, 3.487, 21.837]]}}], "notes_on_the_results": {"notes": ["in cells 1 and 2 one or more of the contact's atoms have at least four N neighbours, as in their nitride, which the mixed layer's thickness can miss; the barrier is that of this reacted interface", "in cells 1 and 2 the two interfaces together hold much more N than the semiconductor's formula gives, as the search could add and remove atoms; a real contact with less N to draw on could have another barrier", "at electron barriers under 0.29 eV the Fermi level is inside r²SCAN's own conduction band, whose electrons may hold the barrier up", "in 1 of its 2 cells the two crystals have mixed, so the interface isn't abrupt: the barrier there is that of the mixed layer found, and not of the contact's own crystal and face, and the interface energy includes the heat of that reaction, as far as this thin cell and short search let it go", "the search could add or remove atoms at the chemical potentials given, as if from a reservoir, and the interface energy includes what that gained; had the two crystals been their only source, with pure elements left over, the same cells would give 0.57 J/m², or less if those elements reacted in turn"]}, "run_times": ["structure search with the learned potential PET-MAD, 2 runs (157 to 196 atoms): 556 to 898 s each on 16 vCPUs (AMD EPYC, Intel Xeon).", "r²SCAN relaxation in our DFT code, 2 runs (157 to 196 atoms): 260 to 542 s each on 16 vCPUs (AMD EPYC).", "r²SCAN single point in our DFT code (157 atoms): 552 s on 16 vCPUs (AMD EPYC).", "r²SCAN single point in our DFT code (196 atoms): 385 s on 16 vCPUs (Intel Xeon)."]}